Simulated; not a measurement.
{"material": "amorphous Nd₀.₉Si₀.₁O₁.₅₅ on GaN", "family": "amorphous insulators on GaN and silicon carbide", "design": {"channel": "GaN", "host": "Nd", "guest": "Si", "share": 0.1, "nitrogen": 0}, "what": "one cell of amorphous Nd₀.₉Si₀.₁O₁.₅₅", "formula": "Nd34O59Si4", "method": "Quenched from the melt with the learned potential PET-MAD, which also gave the vibrations, and relaxed with its cell in r²SCAN (our DFT code). The gap with vibrations is from one snapshot, so its difference from the gap at rest is noisy. A gap is at Γ. It passes over one filled level for every 20 anions, and up to as many empty ones that are spread over fewer than ten atoms. The optical permittivity is from r²SCAN in VASP.", "check_against_measurements": {"summary": "Barriers for holes were compared with 18 photoemission values from three groups, mostly of simple oxides on GaN. A change of insulator within one group's values was 0.63 eV off, against 1.03 eV for predicting no change, but among the metal oxides alone it was hardly better than predicting no change. Barriers for electrons failed the same check (1.6 eV off, no better than no change), and oxynitrides, the interface's own dipole and the other properties are unchecked.", "properties": {"barrier for holes": {"bar": "missed, with an error in a change of 0.63 eV, where 0.5 was allowed and predicting no change gives 1.03", "least_change_taken_as_resolved": "0.65 eV"}}, "failed": {"barrier for electrons": "an error in a change of 1.63 eV, against a bar of 0.50 and 1.60 for predicting no change"}}, "known_limit": "Against 12 measured cases on GaN and SiC, ten of this method's conduction edges were within about 0.8 eV, as often high as low. MgO's was about 3 eV too low, and that of an oxide of Al and Ti 1.5 eV too high. So a change in the barrier for electrons between insulators was no better than predicting none. Where our DFT code holds a lanthanide's 4f shell in the core, it uses pslibrary's PAW files with an added f projector. That projector was set by agreement with VASP, so a repeat in VASP isn't wholly independent.", "caveats": ["The learned potential treated Nd as La. DFT has Nd with its 4f shell in the core, so the edges leave out any 4f levels.", "By our own rule, a cell is partly crystallised if its cations' strongest Bragg peak is over half a perfect crystal's. Glassy ones have 0.15 to 0.4 of it, and some lie between.", "The hybrid's gaps of these glasses can miss those of real films by about 2 eV either way. Silica's is 9.9 eV against a measured 8.9 (Afanas'ev and Stesmans, 2000), and MgO's barriers on GaN are 2.3 eV for holes and 0.1 for electrons, against a measured 1.2 and 2.8 (Supardan and colleagues, 2019)."], "quench_ps": 13.8, "partly_crystallised": false, "density_g_cm3": 6.319, "optical_permittivity_zz": 3.949, "gap_ev": {"r2scan": 3.915, "hse06": 4.868, "dielectric_dependent_pbe0": 5.628, "dielectric_dependent_pbe0_with_vibrations": 5.159}, "cations": {"Nd": {"anions_around": 6.471, "median_bond_angstrom": 2.416}, "Si": {"anions_around": 4.0, "median_bond_angstrom": 1.636}}, "largest_force_left_ev_angstrom": 0.032, "structure_from_learned_potential": {"lattice_angstrom": [[11.847, 0.0, 0.0], [0.0, 11.847, 0.0], [0.0, 0.0, 11.847]], "sites_fractional": [["Nd", 0.9024, 0.0326, 0.6444], ["O", 0.9686, 0.3339, 0.4135], ["Nd", 0.1655, 0.5398, 0.7535], ["O", 0.8336, 0.3521, 0.6672], ["O", 0.0627, 0.4355, 0.9242], ["O", 0.9819, 0.0997, 0.4732], ["Nd", 0.6655, 0.8487, 0.779], ["Nd", 0.8734, 0.9754, 0.0658], ["Nd", 0.6532, 0.3126, 0.5484], ["Nd", 0.8513, 0.7413, 0.5125], ["Nd", 0.4922, 0.6214, 0.1519], ["Nd", 0.194, 0.7988, 0.0208], ["Nd", 0.1623, 0.0986, 0.1075], ["O", 0.6124, 0.7812, 0.1076], ["O", 0.0434, 0.1534, 0.71], ["O", 0.5228, 0.2027, 0.6546], ["Si", 0.354, 0.8277, 0.8056], ["O", 0.2616, 0.9354, 0.4604], ["Nd", 0.4173, 0.0469, 0.5551], ["O", 0.7327, 0.05, 0.2083], ["O", 0.1218, 0.2814, 0.1066], ["O", 0.6411, 0.5617, 0.9408], ["O", 0.2695, 0.7195, 0.8076], ["O", 0.6204, 0.9668, 0.6229], ["Nd", 0.5442, 0.1582, 0.2406], ["O", 0.8401, 0.8405, 0.6832], ["Nd", 0.1155, 0.2308, 0.5327], ["Si", 0.3006, 0.2301, 0.3261], ["O", 0.3124, 0.9152, 0.9066], ["Nd", 0.3868, 0.3473, 0.6472], ["O", 0.3432, 0.8977, 0.6891], ["O", 0.014, 0.6502, 0.6507], ["O", 0.7786, 0.9248, 0.4591], ["O", 0.0649, 0.9518, 0.9753], ["O", 0.2421, 0.3358, 0.3948], ["Nd", 0.6787, 0.8688, 0.2794], ["O", 0.8443, 0.345, 0.1973], ["O", 0.2799, 0.5756, 0.593], ["O", 0.6727, 0.5446, 0.175], ["Si", 0.9988, 0.5481, 0.9696], ["Nd", 0.942, 0.2849, 0.815], ["O", 0.3506, 0.2541, 0.1996], ["O", 0.8211, 0.1174, 0.8056], ["O", 0.9825, 0.0724, 0.201], ["Nd", 0.6967, 0.3763, 0.0613], ["O", 0.7332, 0.508, 0.5322], ["O", 0.553, 0.4299, 0.7345], ["Nd", 0.7768, 0.6772, 0.0488], ["O", 0.4059, 0.1814, 0.4005], ["O", 0.1657, 0.8708, 0.2048], ["Nd", 0.0771, 0.9783, 0.3589], ["O", 0.7433, 0.129, 0.523], ["O", 0.9307, 0.5821, 0.3777], ["O", 0.0836, 0.3861, 0.6581], ["O", 0.3154, 0.4285, 0.8165], ["O", 0.5791, 0.0108, 0.4122], ["O", 0.1984, 0.1373, 0.3171], ["Nd", 0.49, 0.9176, 0.026], ["O", 0.4093, 0.5009, 0.027], ["O", 0.077, 0.9103, 0.6997], ["O", 0.8583, 0.8183, 0.1797], ["O", 0.6753, 0.2939, 0.3525], ["Nd", 0.2777, 0.3513, 0.0062], ["O", 0.4456, 0.668, 0.3412], ["Nd", 0.3006, 0.5331, 0.3986], ["Nd", 0.9445, 0.4706, 0.551], ["Nd", 0.183, 0.7813, 0.5724], ["O", 0.9575, 0.556, 0.1006], ["Nd", 0.6371, 0.1769, 0.8403], ["Nd", 0.9754, 0.7848, 0.8102], ["O", 0.695, 0.6999, 0.394], ["Nd", 0.0384, 0.3946, 0.2299], ["O", 0.2141, 0.7099, 0.392], ["Nd", 0.7623, 0.4873, 0.3285], ["O", 0.5873, 0.2223, 0.0436], ["Nd", 0.0519, 0.693, 0.2741], ["O", 0.0148, 0.8135, 0.4432], ["O", 0.4841, 0.4416, 0.4974], ["Nd", 0.464, 0.5688, 0.8514], ["O", 0.477, 0.7845, 0.8469], ["O", 0.1679, 0.5392, 0.2427], ["O", 0.3656, 0.7702, 0.1063], ["O", 0.0861, 0.6522, 0.9411], ["O", 0.8891, 0.579, 0.8901], ["O", 0.6048, 0.9982, 0.8948], ["Nd", 0.8449, 0.1786, 0.3265], ["O", 0.279, 0.1649, 0.6358], ["O", 0.6305, 0.6692, 0.695], ["O", 0.8181, 0.8281, 0.9262], ["Nd", 0.1954, 0.054, 0.7878], ["Nd", 0.5617, 0.6198, 0.5189], ["Nd", 0.3428, 0.8422, 0.3027], ["O", 0.4681, 0.9789, 0.2074], ["Si", 0.679, 0.0083, 0.5065], ["O", 0.7626, 0.3384, 0.8899], ["O", 0.2469, 0.1679, 0.9412], ["Nd", 0.7313, 0.507, 0.7675]]}, "structure_after_r2scan": {"lattice_angstrom": [[11.575, -0.134, -0.391], [-0.134, 11.707, 0.01], [-0.391, 0.01, 11.573]], "sites_fractional": [["Nd", 0.8974, 0.0241, 0.6357], ["O", 0.972, 0.3381, 0.4023], ["Nd", 0.1668, 0.5278, 0.7672], ["O", 0.8217, 0.342, 0.6604], ["O", 0.0315, 0.4364, 0.9188], ["O", 0.971, 0.098, 0.4657], ["Nd", 0.6595, 0.8535, 0.7794], ["Nd", 0.8814, 0.9854, 0.051], ["Nd", 0.6399, 0.311, 0.5335], ["Nd", 0.8589, 0.7352, 0.5134], ["Nd", 0.502, 0.6345, 0.1672], ["Nd", 0.1912, 0.8024, 0.0335], ["Nd", 0.189, 0.0964, 0.1151], ["O", 0.614, 0.7919, 0.1084], ["O", 0.0409, 0.147, 0.7111], ["O", 0.5277, 0.2029, 0.657], ["Si", 0.3525, 0.8206, 0.8072], ["O", 0.2588, 0.9417, 0.4624], ["Nd", 0.4139, 0.0483, 0.5676], ["O", 0.7156, 0.0549, 0.1989], ["O", 0.1537, 0.282, 0.0897], ["O", 0.6556, 0.5627, 0.9325], ["O", 0.2727, 0.7074, 0.7835], ["O", 0.606, 0.9626, 0.6128], ["Nd", 0.5349, 0.158, 0.2408], ["O", 0.8303, 0.8355, 0.6822], ["Nd", 0.1095, 0.2293, 0.537], ["Si", 0.3148, 0.239, 0.3522], ["O", 0.3033, 0.9004, 0.909], ["Nd", 0.3799, 0.3534, 0.6482], ["O", 0.3416, 0.9015, 0.6936], ["O", 0.0118, 0.6448, 0.6529], ["O", 0.773, 0.9181, 0.4654], ["O", 0.0648, 0.9541, 0.9749], ["O", 0.2666, 0.3311, 0.4433], ["Nd", 0.7134, 0.865, 0.2713], ["O", 0.8384, 0.3491, 0.1817], ["O", 0.2777, 0.5362, 0.6037], ["O", 0.6847, 0.5557, 0.1678], ["Si", 0.9934, 0.5579, 0.9647], ["Nd", 0.9382, 0.2774, 0.8105], ["O", 0.3631, 0.2844, 0.2309], ["O", 0.817, 0.1048, 0.8006], ["O", 0.9856, 0.09, 0.1961], ["Nd", 0.6711, 0.3899, 0.0522], ["O", 0.7426, 0.5144, 0.5356], ["O", 0.5524, 0.4268, 0.7398], ["Nd", 0.7797, 0.6835, 0.0441], ["O", 0.4287, 0.1778, 0.4146], ["O", 0.162, 0.8691, 0.2133], ["Nd", 0.0795, 0.9851, 0.3546], ["O", 0.7108, 0.1229, 0.4875], ["O", 0.9342, 0.5893, 0.3902], ["O", 0.0756, 0.3753, 0.6694], ["O", 0.3222, 0.42, 0.8305], ["O", 0.5555, 0.9639, 0.3877], ["O", 0.2029, 0.1519, 0.3291], ["Nd", 0.4829, 0.9275, 0.0294], ["O", 0.4529, 0.4961, 0.0373], ["O", 0.071, 0.9087, 0.6953], ["O", 0.8781, 0.8274, 0.1763], ["O", 0.672, 0.3043, 0.3369], ["Nd", 0.3409, 0.3244, 0.0181], ["O", 0.4437, 0.6683, 0.3512], ["Nd", 0.3007, 0.5319, 0.4077], ["Nd", 0.9451, 0.4643, 0.5517], ["Nd", 0.1794, 0.7859, 0.5778], ["O", 0.9608, 0.5706, 0.0991], ["Nd", 0.6371, 0.1781, 0.8296], ["Nd", 0.9719, 0.7874, 0.8115], ["O", 0.7014, 0.6925, 0.3782], ["Nd", 0.041, 0.3807, 0.1982], ["O", 0.2202, 0.7112, 0.4038], ["Nd", 0.7734, 0.4852, 0.3218], ["O", 0.5358, 0.2425, 0.0479], ["Nd", 0.0542, 0.6902, 0.2818], ["O", 0.0147, 0.8208, 0.442], ["O", 0.4893, 0.4441, 0.4932], ["Nd", 0.4729, 0.5695, 0.8477], ["O", 0.479, 0.783, 0.8599], ["O", 0.1579, 0.5263, 0.2586], ["O", 0.3675, 0.7728, 0.1193], ["O", 0.0974, 0.6505, 0.9371], ["O", 0.8835, 0.6063, 0.8842], ["O", 0.5944, 0.0029, 0.8942], ["Nd", 0.8411, 0.1843, 0.3166], ["O", 0.279, 0.1636, 0.6447], ["O", 0.6164, 0.668, 0.7022], ["O", 0.8154, 0.8378, 0.9229], ["Nd", 0.1991, 0.052, 0.7906], ["Nd", 0.5743, 0.6205, 0.512], ["Nd", 0.3495, 0.85, 0.3128], ["O", 0.3914, 0.0171, 0.177], ["Si", 0.6589, 0.9925, 0.4891], ["O", 0.7609, 0.3339, 0.8942], ["O", 0.2781, 0.1431, 0.9503], ["Nd", 0.7341, 0.5026, 0.7631]]}, "run_times": ["r²SCAN and HSE06 on the channel's crystal in our DFT code (4 atoms): 11 s on 16 vCPUs (Intel Xeon).", "melt, quench and vibrations of the glass with PET-MAD, 6 runs (97 atoms): 2,297 to 3,322 s each on 4 vCPUs (AMD EPYC).", "r²SCAN relaxation of the glass in our DFT code, 6 runs (97 atoms): 269 to 788 s each on 16 vCPUs (Intel Xeon).", "levels of the glass in our DFT code, once with HSE06 and twice with dielectric-dependent PBE0, 6 runs (97 atoms): 354 to 674 s each on 16 vCPUs (Intel Xeon).", "melt and quench of the insulator on the channel with PET-MAD, 10 runs (279 atoms): 1,305 to 2,362 s each on 16 vCPUs (AMD EPYC).", "r²SCAN relaxation of the stack in our DFT code, 10 runs (369 atoms): 672 to 2,217 s each on 16 vCPUs (Intel Xeon)."]}